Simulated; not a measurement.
{"formula": "La2MgO4", "space_group": "I4/mmm", "property": "dielectric response", "method": {"name": "r²SCAN perturbation theory, at 0 K", "program": "dft", "known_error": "In our tests against measurements, in r²SCAN, electronic permittivities of main-group and closed-shell compounds were typically 4% too high (65 crystals), and static ones over 40 were from 6 to 130% too high, the largest worst (8, mostly measured at room temperature)."}, "notes": ["The indices and the reflectance, at normal incidence, hold well below the gap and above the vibrations, and the polarisability is by Clausius and Mossotti's relation. A single permittivity is a mean over directions, and the single index and the reflectance follow from the mean electronic permittivity. The principal indices are listed lowest first, and the birefringence is their spread.", "Tensors have x along a and y in the plane of a and b, and a Born tensor is that of the atom at its site's listed position, with a row for each direction of the field. An element's sites are numbered in the structure's order.", "The listed frequencies are harmonic, at Γ and transverse, with each degenerate set given once. Stability away from Γ wasn't calculated.", "The remaining notes are on the crystal's structure and ground state.", "The gap in r²SCAN is typically 20 to 30% too narrow, by our tests."], "caution": "The crystal's structure or ground state is in some doubt; see the notes after the results.", "structure": {"cell": {"a": 3.892, "c": 12.539}, "sites": [["La", "4e", 0, 0, 0.363], ["Mg", "2a", 0, 0, 0], ["O", "4c", 0, 0.5, 0], ["O", "4e", 0, 0, 0.1773]], "relaxed_in": "r²SCAN", "starting_structure": "a calculated one from the Alexandria database"}, "values": {"static_permittivity": 45.5, "electronic_permittivity": 4.52, "ionic_permittivity": 41.0, "refractive_index": 2.13, "principal_refractive_indices": [2.087, 2.087, 2.201], "birefringence": 0.114, "reflectance_below_the_gap": 0.13, "electronic_polarisability_Å3_per_formula_unit": 12.2, "static_permittivity_tensor": [[51.9, 0, 0], [0, 51.9, 0], [0, 0, 32.7]], "electronic_permittivity_tensor": [[4.36, 0, 0], [0, 4.36, 0], [0, 0, 4.84]], "born_charges_e": [{"site": "La", "mean": 4.13, "tensor": [[3.8, 0, 0], [0, 3.8, 0], [0, 0, 4.79]]}, {"site": "Mg", "mean": 1.92, "tensor": [[1.85, 0, 0], [0, 1.85, 0], [0, 0, 2.08]]}, {"site": "O1", "mean": -2.5, "tensor": [[-2.91, 0, 0], [0, -1.87, 0], [0, 0, -2.72]]}, {"site": "O2", "mean": -2.59, "tensor": [[-2.33, 0, 0], [0, -2.33, 0], [0, 0, -3.12]]}], "infrared_active_frequencies_cm-1": [102, 207, 244, 246, 403, 548, 715], "permittivity_that_each_adds": [29.4, 6.31, 1.08, 2.97, 1.06, 0.02, 0.14], "other_optical_frequencies_cm-1": [70, 234, 236, 240, 435], "highest_polar_longitudinal_frequency_cm-1": 743}, "ground_state": {"method": "r²SCAN", "program": "dft", "energy_above_hull_meV_per_atom": 42, "magnetic_order": "none"}, "notes_on_the_results": {"notes": ["Of the 41.0 that the ions add to the mean permittivity, 29.4 comes from the vibration at 102 cm⁻¹ (kinetic energy 82% O and 15% La) and 6.31 from that at 207 cm⁻¹ (65% O, 23% La and 12% Mg). The polar vibrations' mean frequency, weighted by what each adds and taken over inverse squares, is 116 cm⁻¹.", "The lowest optical vibration's kinetic energy is 92% La, and the highest one's 71% O and 29% Mg.", "The structure's symmetry forbids piezoelectricity.", "The remaining notes are on the crystal's structure and ground state.", "Another structure of this formula, one from the Materials Project in space group Cmce, lies 7 meV per atom below the crystal."]}, "run_times": {"this_property": ["r²SCAN DFPT Γ-point phonons, permittivity and Born charges with their ground state (7 atoms, 147 k-points, further k-points of its own for the field's response): 31 s on 4 vCPUs (AMD EPYC)."]}}